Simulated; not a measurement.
{"formula": "ZrPdCu2", "space_group": "Cmcm", "property": "plasma frequency and Fermi velocity", "method": {"name": "r²SCAN", "program": "The DFT code and BoltzTraP2 26.3.1", "known_error": "In our tests on 28 metals, its plasma frequencies missed the measured ones by 13% in the median and were mostly too high, most of all in the magnets Fe and FeSn, at 1.7 and 2.6 times the measured."}, "notes": ["BoltzTraP2 interpolated the bands from 768 irreducible k-points. The sums over the Fermi surface are at 300 K, without spin–orbit coupling. The plasma frequency is Drude's, unscreened. All electrons are taken to have one mean free path λ, which isn't calculated. Correlations that make electrons heavier are left out."], "structure": {"cell": {"a": 6.124, "b": 7.242, "c": 5.326}, "sites": [["Zr", "4c", 0, 0.2064, 0.25], ["Pd", "4c", 0, 0.7883, 0.25], ["Cu", "8e", 0.3006, 0, 0]], "relaxed_in": "r²SCAN", "starting_structure": "a calculated one from the Alexandria database"}, "values": {"plasma_frequency_eV": 3.55, "rms_fermi_velocity_1e5_m_per_s": 4.07, "resistivity_times_mean_free_path_1e-16_ohm_m2": 17.9, "lowest_plasma_frequency_eV": 2.42, "highest_plasma_frequency_eV": 4.49, "resistivity_times_mean_free_path_along_best_axis_1e-16_ohm_m2": 12.1, "resistivity_times_mean_free_path_along_worst_axis_1e-16_ohm_m2": 29.9}, "ground_state": {"method": "r²SCAN", "program": "dft", "energy_above_hull_meV_per_atom": 55, "magnetic_order": "none"}, "notes_on_the_results": {"notes": ["The plasma frequency is 4.49 eV along c, 3.44 along a and 2.42 along b, with a root mean square of 3.55. On their own k-mesh, these sums have 0.43 states per eV and atom at the Fermi level.", "The resistivity times λ is 12.1 × 10⁻¹⁶ Ω m² along c, 19.4 along a and 29.9 along b, with a harmonic mean of 17.9."]}, "run_times": {"this_property": ["r²SCAN single point with band energies (8 atoms, 392 k-points, bands at 123 k-points): 23 s on 4 vCPUs (Intel Xeon).", "r²SCAN single point with band energies, 4 runs (8 atoms, 392 k-points): from 13 s (bands at 320 k-points) to 16 s (bands at 768 k-points) on 16 vCPUs (Intel Xeon), summing to 59 s.", "BoltzTraP2, band interpolation and Boltzmann transport, 3 runs (8 atoms, 4 bands): from 3 s (123 irreducible k-points) to 5 s (768 irreducible k-points) on 4 vCPUs (Intel Xeon), summing to 12 s.", "Together these used 18 vCPU-minutes."]}}